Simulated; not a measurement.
{"formula": "YCoSb2", "space_group": "P4/nmm", "property": "Bader charges", "method": {"name": "r²SCAN, with Bader's analysis of the density", "program": "our DFT code", "known_error": "In our tests on over 100 crystals, our DFT code's and VASP's mean charges of an element differed by 0.01 e in the median, and by about 0.3 e at most, in perchlorates, where our DFT code's match a calculation with all the electrons."}, "notes": ["Sites are numbered by element in the order of the structure's list, and are given only where an element's atoms differ by 0.05 e or more.", "A range is over the atoms of one site, which the magnetic order or its distortion makes unlike.", "A Bader charge is not an oxidation state: in a salt it's usually smaller, and in an alloy it also counts how the atoms share the space.", "Our own script averages the atoms' charges, and gives any maximum of the density on a bond between two like atoms of a non-metal or metalloid to those atoms.", "Electrons between the atoms, as in an electride, count as an atom's unless the density has a maximum there.", "The values leave out spin–orbit coupling.", "The remaining notes are on the crystal's structure and ground state.", "r²SCAN puts the magnetic metals Cr, Fe and Co too low in energy beside many of their compounds, so one that has been made can seem unstable, most of all where that element is among its competing phases.", "r²SCAN can give a metal moments that are too large, or that the real one lacks, and can choose the wrong order."], "caution": "The crystal's structure or ground state is in some doubt; see the notes after the results.", "structure": {"origin_choice": 2, "cell": {"a": 4.337, "c": 9.475}, "sites": [["Y", "2c", 0.25, 0.25, 0.2379], ["Co", "2a", 0.75, 0.25, 0], ["Sb", "2b", 0.75, 0.25, 0.5], ["Sb", "2c", 0.25, 0.25, 0.8608]], "relaxed_in": "r²SCAN", "starting_structure": "a calculated one from the Alexandria database"}, "values": {"mean_charges_e": {"Y": 1.68, "Co": -0.32, "Sb": -0.68}, "charges_of_unlike_sites_e": {"Sb1": -0.63, "Sb2": {"from": -0.76, "to": -0.71}}, "mean_basin_volumes_Å3": {"Y": 16.0, "Co": 14.7, "Sb": 29.2}}, "ground_state": {"method": "r²SCAN", "program": "our DFT code", "energy_above_hull_meV_per_atom": 110, "magnetic_order": "antiferromagnetic"}, "notes_on_the_results": {"notes": ["The remaining notes are on the crystal's structure and ground state.", "In its magnetic order, a distortion shifts atoms by up to 0.03 Å, which is averaged out in the structure that is given."]}, "run_times": {"this_property": ["Our DFT code, r²SCAN single point with Bader charges (32 atoms, 128 k-points, spin-polarised): 2.1 min on 16 vCPUs (Intel Xeon)."]}}